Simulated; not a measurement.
{"property": "capture of carriers at a defect's level", "host": "monoclinic HfO₂", "formula": "HfO2", "space_group": "P2_1/c", "defect": "N on a site of O next to Nb on a site of Hf", "symbol": "N_O–Nb_Hf", "level": "(-1/-2)", "lies_on": "site 1 of O's 2 kinds (4 Hf at a mean 2.20 Å in the crystal)", "series": ["Capture at the levels of N_O–Nb_Hf in monoclinic HfO₂", "Capture at the (-1/-2) level of N_O in monoclinic HfO₂, alone and with a neighbouring defect", "Capture at the (-1/-2) level of Nb_Hf in monoclinic HfO₂, alone and with a neighbouring defect"], "method": "Every value is calculated by DFT, and not measured, in our plane-wave PAW DFT code. Each is under its method's name: the screened hybrid HSE06; DD-r²SCAN, which is r²SCAN with a share of 1/ε∞ = 0.22 of unscreened exact exchange; the middle-range hybrid HISS; or plain r²SCAN, whose gap is too narrow. The cell has 144 sites, on r²SCAN's lattice, with one mean-value k-point and smooth cutoffs centred on 510 eV (HSE06 and HISS) and 540 eV (DD-r²SCAN and r²SCAN). Each charge's start came from a search of many sites, shapes and spins in r²SCAN and HSE06, on an earlier build. HSE06 relaxed those starts. To find two states that a downhill path joins, one charge's structure is then given the other charge and relaxed. Each method relaxed both states at those spins, and followed each along the line through the minima, with closed shells kept unpolarised. Lower electronic states were searched for at both minima's structures, and not at the other points. The points take a looser SCF tolerance than the default, which moved a test's energy by under 0.2 meV. Where the carrier leaves its orbital on the defect, the difference of the two curves is extended as a straight line. Levels have Kumagai and Oba's correction (Phys. Rev. B 89, 195205), and count from that method's own band edges. The ions beyond the cell are added, as a second vibration that a point charge displaces, to the relaxation energies, Huang–Rhys factors, light, barriers and cross-sections. Cross-sections follow Alkauskas, Yan and Van de Walle (Phys. Rev. B 90, 075202), on each method's anharmonic curves. All take HSE06's electron–phonon coupling with the bands within 26 meV of the edge, uncorrected for the cell's charge, and a point charge's Sommerfeld factor at HSE06's harmonic mean mass. That analysis is by our own code. There is no spin–orbit coupling, dispersion term, vibrational entropy or narrowing of the gap by vibrations.", "lab_check": {"result": "This kind missed most of the marks that were set before it was compared with measurements. Only its levels passed. The figures are HSE06's, mostly for Si, Ge and GaN, and no gate oxide or silicon nitride was checked.", "levels": "Passed in HSE06 and DD-r²SCAN, and missed in the other two. 55 of 57 were found, and missed by 0.13 eV on average (10% of the gap), and by up to 0.67. DD-r²SCAN's missed by 0.13, HISS's by 0.18 and r²SCAN's by 0.28. Differences within a host missed by 0.14 eV, which is 90% of their mean size, though those over 0.2 eV had the right sign in 93% of pairs. The only three in oxides (Ga₂O₃ and ZnO) were all about 0.4 eV too shallow (34 to 71% of their depth). HSE06's gaps of GaN and AlN are 8% too narrow, and the other hybrids' 5 to 16% too wide. Oxides' gaps may be further off.", "relaxation_energies": "Missed. 20 were too large by 0.17 eV on average (53% of the measured mean), as an offset and not a factor, and the other hybrids' were larger still. In GaN about 0.07 eV of that comes from how the measured ones are defined. Changes within a host were good to 28%, and those over 0.1 eV had the right sign in 96% of pairs. Ten phonon energies were 37% too low, largely as they leave out the ions beyond the cell.", "light": "Missed. All 16 energies were too low, by 0.45 eV on average (17%; DD-r²SCAN's missed by 12% and HISS's by 11%) and by up to 1.3 in ZnO, though changes over 0.2 eV within a host all had the right sign. Ten widths in GaN were within 11% on average, but their order was unreliable.", "cross_sections": "Missed badly. 30 of 44 got a value. The 16 that release under three times their relaxation energy were off by a median factor of 10, and by up to 10⁵. The other 14 were off by a median factor of about 6,000, and by up to 10¹⁰ or more, nearly all too low, as were all 7 at attractive centres.", "barriers": "Missed. The cross-sections' own had a value for only 11, which missed by 0.02 eV on average, or as much as their size. Of the 16 classical barriers on the curves, 8 were under 0.1 eV, and the rest were 0.12 to 2.3 eV. So a high barrier or a small cross-section here doesn't show that the real capture is slow."}, "known_error": "A random sample, of 69 levels of 25 defects, was repeated in HSE06 in a cell about twice as large, at one k-point. In gaps over 2 eV the levels moved by 0.3% of the gap on average, the relaxation energies by 1.5% of their mean and the barriers by 5% of theirs. In narrower gaps those were 1.3%, 7% and 27%, the last mostly in a few cases. Cross-sections typically moved under twofold, but at worst by over 10⁵ (in Ge). By the later, fuller set of those repeats, about one in nine distances between the minima, and one in seven Huang–Rhys factors, moved by 10% or more. Searching 26 crossings in all coordinates changed their barriers by about 20% of their mean, and lowered 5 by over 0.1 eV. In a small cell, VASP's HSE06 repeated 172 sums of the two relaxation energies to 0.3% of their mean in the wider gaps, and to 0.5% in the narrower. In one more it ended in another electronic state, and was 55% higher. A barrier that rests on an extended curve is rough. Searching 61 defects again, with three times the random moves, found a lower state at 7 of their 183 stable charges (4%).", "definitions": "Q is the mass-weighted distance along the straight line from the higher charge's minimum (x = 0) to the lower's (x = 1). A charge's relaxation energy is its energy at the other's structure above its own minimum. Its phonon energy is from the cell's curvature along Q about that minimum, and its Huang–Rhys factor counts the phonons in its relaxation. A barrier on the curves is the least classical energy at which the two states meet, with the carrier at its band's edge. Tunnelling or a crossing off the line can make a real activation energy far lower, and a repulsive centre's field adds to it. Marcus's is (released − λ)²/4λ, for the mean relaxation energy λ, where the two are within twofold. A capture is inverted if it releases more than the final charge's relaxation energy. Light's energies are vertical ones, between the level and that band's edge. They're given where they lie in the gap and both charges keep the carrier on the defect, and don't show that it glows. A width is at half height, for a Gaussian. It takes one vibration along the line for all those in the cell, and so is narrower than they would give wherever soft and stiff ones both take part. A cross-section is for direct capture by many phonons alone, into one final structure, and is the coefficient over √(3kT/m), with the density-of-states mass. It leaves out capture through excited or hydrogen-like states, other vibrations, Auger capture and light, so a real one can be far larger. The carrier is taken to be in its band, though many oxides trap holes by themselves. A host's atom between the sites, with an empty site beside it, has sometimes just swung aside by about 1 Å, with its bonds whole. A small v is a vacancy.", "notes_with_values_in_HSE06_unless_they_name_another_method": ["In this host HSE06 traps a hole with no defect, about 0.11 eV from its band's edge. So a defect binds one only by as much as its level is deeper than that.", "Some of these results are doubtful; see the notes after them."], "band_gap_eV": {"HSE06": 5.72, "DD-r²SCAN": 6.58, "HISS": 6.58, "r²SCAN": 4.59}, "level_above_valence_band_eV": {"HSE06": 4.93, "DD-r²SCAN": 5.29, "HISS": 5.48, "r²SCAN": 4.14}, "distance_between_the_minima_u½Å": {"HSE06": 1.24, "DD-r²SCAN": 1.24, "HISS": 1.24, "r²SCAN": 1.2}, "longest_move_of_an_atom_Å": {"HSE06": 0.09, "DD-r²SCAN": 0.09, "HISS": 0.09, "r²SCAN": 0.09}, "part_of_each_relaxation_energy_from_ions_beyond_the_cell_eV": 0.28, "states": [{"charge": -1, "net_spin_μB": 1, "structure_in_HSE06": "One Nb lies on a 7-fold site of Hf, with 6 O at 2.04 to 2.26 Å and 1 N at 2.12 Å. One N lies on a 4-fold site of O, with 3 Hf at 2.11 to 2.17 Å, 1 Nb at 2.12 Å and 4 O at 2.52 to 2.72 Å. Those two atoms are 2.12 Å apart.", "relaxation_energy_eV": {"HSE06": 0.84, "DD-r²SCAN": 0.88, "HISS": 0.93, "r²SCAN": 0.76}, "phonon_energy_meV": {"HSE06": 56, "DD-r²SCAN": 58, "HISS": 61, "r²SCAN": 53}, "Huang_Rhys_factor": {"HSE06": 13.0, "DD-r²SCAN": 14.0, "HISS": 14.0, "r²SCAN": 12.0}}, {"charge": -2, "net_spin_μB": 2, "structure_in_HSE06": "One Nb lies on a 7-fold site of Hf, with 6 O at 2.13 to 2.27 Å and 1 N at 2.22 Å. One N lies on a 4-fold site of O, with 3 Hf at 2.08 to 2.11 Å, 1 Nb at 2.22 Å and 2 O at 2.61 to 2.68 Å. Those two atoms are 2.22 Å apart.", "relaxation_energy_eV": {"HSE06": 0.79, "DD-r²SCAN": 0.85, "HISS": 0.9, "r²SCAN": 0.68}, "phonon_energy_meV": {"HSE06": 53, "DD-r²SCAN": 55, "HISS": 57, "r²SCAN": 49}, "Huang_Rhys_factor": {"HSE06": 13.0, "DD-r²SCAN": 14.0, "HISS": 14.0, "r²SCAN": 12.0}}], "electron_capture": {"reaction": "N_O–Nb_Hf(-1) + e⁻ → N_O–Nb_Hf(-2)", "centre": "repulsive", "energy_released_eV": {"HSE06": 0.79, "DD-r²SCAN": 1.29, "HISS": 1.1, "r²SCAN": 0.44}, "barrier_on_the_curves_eV": {"HSE06": 0.0, "DD-r²SCAN": 0.07, "HISS": 0.01, "r²SCAN": 0.02}, "Marcus's_barrier_eV": {"HSE06": 0.0, "DD-r²SCAN": 0.05, "HISS": 0.01, "r²SCAN": 0.03}, "emitted_light_eV": {"DD-r²SCAN": 0.45, "HISS": 0.2}, "absorbed_light_that_frees_the_carrier_eV": {"HSE06": 1.63, "DD-r²SCAN": 2.18, "HISS": 2.03, "r²SCAN": 1.2}, "direct_multiphonon_cross_section_at_300_K_cm²": {"HSE06": 5.6e-18, "DD-r²SCAN": 1.6e-18, "HISS": 4.3e-18, "r²SCAN": 2.5e-18}, "its_range_among_the_hybrids_in_decades": 0.5, "in_HSE06": {"coupling_eV_per_u½Å": 0.012, "coupling_taken_at": "N_O–Nb_Hf(-2)", "Sommerfeld_factor_at_300_K": 0.009, "coefficient_at_300_K_cm³_per_s": 5.2e-11, "cross_section_cm²": {"150 K": 1.5e-18, "450 K": 9.2e-18}, "its_activation_energy_near_300_K_eV": 0.04}}, "hole_capture": {"reaction": "N_O–Nb_Hf(-2) + h⁺ → N_O–Nb_Hf(-1)", "centre": "attractive", "energy_released_eV": {"HSE06": 4.93, "DD-r²SCAN": 5.29, "HISS": 5.48, "r²SCAN": 4.14}, "barrier_rests_on_an_extended_curve_in": "HSE06, DD-r²SCAN, HISS and r²SCAN", "barrier_on_the_curves_eV": {"HSE06": "over 2.5", "DD-r²SCAN": "over 2.5", "HISS": "over 2.5", "r²SCAN": "over 2.5"}, "Marcus's_barrier_eV": {"HSE06": "over 2.5", "DD-r²SCAN": "over 2.5", "HISS": "over 2.5", "r²SCAN": "over 2.5"}, "emitted_light_eV": {"HSE06": 4.09, "DD-r²SCAN": 4.4, "HISS": 4.55, "r²SCAN": 3.39}, "its_width_at_0_K_eV": {"HSE06": 0.55, "DD-r²SCAN": 0.56, "HISS": 0.58, "r²SCAN": 0.52}, "absorbed_light_that_frees_the_carrier_eV": {"DD-r²SCAN": 6.13, "HISS": 6.38}, "doubts_on_the_cross_section": "In HSE06 the capture releases over three times its relaxation energy, where one vibration gives far too little, and other routes usually take over. An attractive centre often captures much faster through its hydrogen-like states.", "direct_multiphonon_cross_section_at_300_K_cm²": {"HSE06": "under 1e-24", "DD-r²SCAN": "under 1e-24", "HISS": "under 1e-24", "r²SCAN": "under 1e-24"}, "in_HSE06": {"coupling_eV_per_u½Å": 0.0079, "coupling_taken_at": "N_O–Nb_Hf(-1)", "Sommerfeld_factor_at_300_K": 30.0}}, "agreement_between_methods": {"the_level_lies": {"in the gap's upper half": "HSE06, DD-r²SCAN, HISS and r²SCAN"}, "the_lower_barrier_on_the_curves_is": {"the electron's": "HSE06, DD-r²SCAN, HISS and r²SCAN"}, "the_electron's_capture_is": {"not inverted": "HSE06 and r²SCAN", "inverted": "DD-r²SCAN and HISS"}, "the_hole's_capture_is": {"inverted": "HSE06, DD-r²SCAN, HISS and r²SCAN"}, "range_of_λ_among_the_hybrids_as_percent_of_its_mean": 11}, "atoms_in_HSE06": {"orbital_that_takes_the_carrier": "By Löwdin's projections at x = 0.5 and one k-point, which can make like atoms differ, it has 74% on Nb1 (mostly d), and 1% on the half of the atoms that is furthest from the defect.", "bonds_and_near_distances_that_change_most_Å_from_-1_to_-2": ["Nb1–N1 2.118 → 2.221", "O1–Nb1 2.043 → 2.129", "O4–Nb1 2.169 → 2.234", "Hf3–N1 2.169 → 2.107", "Hf4–O4 2.196 → 2.136", "O2–Nb1 2.093 → 2.153"], "columns": "atom | place at x = 0, in Å from the defect's middle | move to x = 1, in Å | moments at x = 0 and 1, in μB | Bader charges likewise", "nearest_atoms": ["Nb1 | -0.53 0.48 -0.78 | 0.03 0.02 -0.03 | 0.76 1.46 | 2.50 2.09", "N1 | 0.53 -0.48 0.78 | 0.07 -0.04 0.04 | 0.02 0.04 | -1.73 -1.77", "O1 | -1.79 -0.96 -0.09 | -0.02 -0.03 0.02 | 0.03 0.05 | -1.32 -1.34", "O2 | -1.27 -0.13 -2.64 | -0.04 -0.04 -0.05 | 0.00 0.02 | -1.34 -1.35", "O3 | -2.28 1.60 -1.05 | -0.01 0.03 -0.03 | 0.02 0.03 | -1.33 -1.34", "Hf1 | 1.19 0.93 2.20 | -0.01 -0.01 -0.01 | 0.01 0.02 | 2.72 2.71", "Hf2 | -0.97 -1.60 1.79 | 0.00 0.02 -0.02 | 0.01 0.03 | 2.71 2.71", "Hf3 | 1.60 -2.00 -0.34 | -0.01 0.02 0.00 | 0.01 0.04 | 2.74 2.71", "O4 | 0.06 2.04 0.60 | 0.01 0.05 0.05 | 0.02 0.04 | -1.38 -1.40", "O5 | 1.05 -0.59 -1.85 | 0.06 -0.03 -0.04 | 0.03 0.04 | -1.38 -1.40", "O6 | 0.52 2.07 -2.00 | 0.03 0.04 -0.01 | 0.01 0.03 | -1.39 -1.40", "O7 | 0.13 -0.59 3.47 | -0.01 0.01 0.02 | 0.00 0.00 | -1.41 -1.41", "O8 | 0.07 -3.22 0.62 | 0.00 -0.01 0.00 | 0.00 0.00 | -1.41 -1.41", "Hf4 | -0.99 3.54 1.81 | 0.01 -0.01 0.01 | 0.00 0.01 | 2.77 2.77"]}, "curves_in_HSE06": {"columns": "x | Q in u½Å | the cell's energy in eV above its own minimum, of N_O–Nb_Hf(-1) | of N_O–Nb_Hf(-2). Brackets mark a point that the curve leaves out, as one charge's electrons are changing their state there or before it, and a dash one that wasn't obtained.", "points": ["-2.06 | -2.56 | 2.551 | –", "-1.52 | -1.88 | 1.402 | –", "-1.01 | -1.25 | 0.606 | (1.691)", "-0.50 | -0.61 | 0.144 | 1.118", "0.00 | 0.00 | 0.000 | 0.510", "0.25 | 0.31 | 0.036 | 0.288", "0.50 | 0.62 | 0.142 | 0.128", "0.75 | 0.93 | 0.316 | 0.032", "1.00 | 1.24 | 0.557 | 0.000", "1.52 | 1.89 | 1.264 | 0.139", "2.09 | 2.58 | 2.317 | 0.597", "2.67 | 3.30 | (3.700) | 1.395", "3.29 | 4.07 | – | 2.594"]}, "host_crystal": {"primitive_cell_Å": ["5.1136 0.0000 -0.0068", "0.0000 5.1816 0.0000", "-0.8647 0.0000 5.2237"], "supercell_matrix": [[-1, 2, -1], [1, 2, 1], [2, -1, -1]], "nearest_image_Å": 12.4, "means_over_directions_in_r²SCAN": {"optical_permittivity": 4.55, "static_permittivity": 17.6, "mean_longitudinal_optical_phonon_meV": 83}, "masses_of_one_band_and_valley_in_HSE06": {"electron": {"density_of_states": 1.6, "harmonic_mean": 1.3}, "hole": {"density_of_states": 3.1, "harmonic_mean": 2.7}}}, "notes_on_the_results": {"notes_with_values_in_HSE06_unless_they_name_another_method": ["This N_O–Nb_Hf(-2) lies 0.03 eV above the lowest that was found at that charge. The level between the two charges' lowest states is at 4.91 eV from the valence band's edge.", "In the search for starts this pair at -2 lay above its separated parts at every Fermi level, so there it isn't bound, and would last only while they can't move.", "When the lowest N_O–Nb_Hf(-2) was given a hole, it relaxed to a state 0.07 eV above the lowest N_O–Nb_Hf(-1)."]}, "run_times": ["HSE06 relaxation and search for lower electronic states in our DFT code, 4 runs (144 atoms): 32 to 66 s each on one H100.", "HSE06 in our DFT code: both charges' relaxations, the points of both curves, and the searches for lower electronic states (144 atoms): 358 s on one H100.", "HSE06 relaxation of the perfect supercell, and band edges in the primitive cell, in our DFT code (144 atoms): 19 s on one H200.", "HSE06 electron–phonon couplings with the band edges in our DFT code (144 atoms): 237 s on one H100.", "DD-r²SCAN in our DFT code: both charges' relaxations, the points of both curves, and the searches for lower electronic states (144 atoms): 413 s on one H100.", "DD-r²SCAN relaxation of the perfect supercell, and band edges in the primitive cell, in our DFT code (144 atoms): 17 s on one H200.", "HISS in our DFT code: both charges' relaxations, the points of both curves, and the searches for lower electronic states (144 atoms): 434 s on one H100.", "HISS relaxation of the perfect supercell, and band edges in the primitive cell, in our DFT code (144 atoms): 49 s on one H200.", "r²SCAN in our DFT code: both charges' relaxations, the points of both curves, and the searches for lower electronic states (144 atoms): 1,590 s on 32 vCPUs (AMD EPYC 9755).", "r²SCAN relaxation of the perfect supercell, and band edges in the primitive cell, in our DFT code (144 atoms): 20 s on 32 vCPUs (AMD EPYC)."]}